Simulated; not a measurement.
{"formula": "BaSrAg2Te2F2", "space_group": "P4mm", "property": "point defect", "of": {"defect": "Li on Sr's site"}, "method": {"name": "HSE06 supercell at one k-point, with the atoms held where r²SCAN left them after a search in PBEsol, and corrected for its size", "program": "VASP 6.6.1, with our DFT code for the band gap and the permittivities, and pydefect 0.10.1 for the correction"}, "notes": ["Charges from +1 to −1 were calculated, in a supercell of 48 atoms whose images lie 9.9 Å apart. There, at one mean-value k-point, away from Γ, VASP relaxed nine defect structures with PBEsol, and then, with r²SCAN, the best at each charge that the defect held. A relaxation stops, often at its first step in the second functional, once it is predicted to gain under 4 meV more in the first or 8 meV in the second, and that gain is counted. One that runs out of steps may have up to 50 meV left. The size correction (after Kumagai and Oba) uses a static permittivity of 13.2 to 13.9 by axis.", "Only the nearest neighbours are listed, so longer bonds may be left out.", "A shallow level's depth isn't the hybrid's own, since the model takes its mass and permittivity from the study in r²SCAN.", "The remaining notes are on the crystal's structure and ground state.", "r²SCAN puts Cu's and Ag's filled d levels too high, so such a compound's gap is typically 0.6 to 1.1 eV too narrow, and can close.", "With spin–orbit coupling a gap in r²SCAN is usually too narrow, so it needn't be nearer the real one than the gap without."], "caution": "Some of these results are doubtful; see the notes after them.", "structure": {"cell": {"a": 4.439, "c": 9.715}, "sites": [["Ag", "2c", 0.5, 0, 0], ["Ba", "1a", 0, 0, 0.3634], ["Sr", "1b", 0.5, 0.5, 0.6436], ["Te", "1a", 0, 0, 0.8091], ["Te", "1b", 0.5, 0.5, 0.1925], ["F", "2c", 0.5, 0, 0.5159]], "relaxed_in": "r²SCAN", "starting_structure": "a calculated one from the Open Quantum Materials Database"}, "values": {"host_band_gap_eV": 2.29, "stable_charges": [0, -1], "transition_levels": [{"charges": "0/-1", "above_valence_band_eV": 0.07, "below_conduction_band_eV": 2.22, "kind": "shallow acceptor"}]}, "ground_state": {"method": "r²SCAN", "program": "our DFT code", "energy_above_hull_meV_per_atom": 7, "magnetic_order": "none"}, "notes_on_the_results": {"notes": ["VASP then ran HSE06 on two of the defect's structures and on the perfect cell, with the atoms held. Those are the states that were stable in r²SCAN or might become so, and the hybrid hasn't tested any other charge. The valence-band top is the perfect cell's highest level, moved by r²SCAN's step from its k-point to the true top, and the gap of 2.3 eV is HSE06's by our DFT code. These values leave out spin–orbit coupling, which narrows the ground state's gap by 0.20 eV.", "As the Fermi level rises through the gap, the defect's charge goes from 0 to −1. (0/−1) is shallow: no deeper state of its hole was found, and a hydrogen-like model with a calculated band mass of 0.88 free-electron masses binds it by roughly 0.066 eV. No positive state was found to be stable in the gap.", "Counting from the valence-band top, the study from r²SCAN's energies, in the same gap, has (0/−1) shallow, about 0.066 eV from the valence-band top by a hydrogen-like model.", "At a charge of −1, it has 4 Ag at 2.96 to 3.00 Å and 4 Te at 3.04 to 3.08 Å, where Sr had 4 F at 2.54 Å and 4 Te at 3.53 Å (of which 4 F are now 3.88 to 3.94 Å away), and lies 1.5 Å off the site.", "In HSE06 some of the charge is in a band at a charge of 0, so that state is left out.", "These further numbers aren't settled. A state at a charge of 0 isn't counted, since some of the charge is in a band. If it is counted, then by HSE06's own states, at 0 and −1, (0/−1) lies 0.34 eV above the valence-band top. The energy of so spread a hole depends on the cell. At its one k-point, the perfect crystal's highest filled level lies 0.11 eV below the valence-band top, and the hole gains up to 0.11 eV by exchange with itself."], "on_the_method": {"known_error": "Only two deep acceptors' levels were checked, which were 0.06 and 0.13 eV deeper than measured."}}, "run_times": {"this_property": ["Our DFT code, r²SCAN single point (8 atoms, 75 k-points): 8 s on 4 vCPUs (AMD EPYC).", "Our DFT code, HSE06 single point with band energies (8 atoms, 75 k-points, bands at 1 k-point): 39 s on 16 vCPUs (AMD EPYC).", "Our DFT code, r²SCAN single point with band energies (8 atoms, 147 k-points, bands at 4 k-points): 11 s on 4 vCPUs (AMD EPYC).", "Our DFT code, r²SCAN DFPT Γ-point phonons, permittivity and Born charges with their ground state (8 atoms, 72 k-points, 200-point k-mesh for the density and further k-points of its own for the field's response): 34 s on 16 vCPUs (AMD EPYC).", "pydefect, finite-size charge corrections, 8 runs: 2 to 3 s each on 4 vCPUs, summing to 18 s.", "Its runs, timed or not, include those on the perfect crystal, and the semilocal search for the defect's structures."]}}